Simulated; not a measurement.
{"formula": "TiFeP", "space_group": "Pnma", "property": "plasma frequency and Fermi velocity", "method": {"name": "r²SCAN", "program": "The DFT code and BoltzTraP2 26.3.1", "known_error": "In our tests on 28 metals, its plasma frequencies missed the measured ones by 13% in the median and were mostly too high, most of all in the magnets Fe and FeSn, at 1.7 and 2.6 times the measured."}, "notes": ["BoltzTraP2 interpolated the bands from 2744 irreducible k-points. The sums over the Fermi surface are at 300 K, without spin–orbit coupling. The plasma frequency is Drude's, unscreened. All electrons are taken to have one mean free path λ, which isn't calculated. Correlations that make electrons heavier are left out.", "These are the figures of the magnetic order that is given, and can change much with that order.", "The remaining notes are on the crystal's structure and ground state.", "r²SCAN puts the magnetic metals Cr, Fe and Co too low in energy beside many of their compounds, so one that has been made can seem unstable, most of all where that element is among its competing phases.", "r²SCAN can give a metal moments that are too large, or that the real one lacks, and can choose the wrong order."], "structure": {"cell": {"a": 6.115, "b": 3.433, "c": 7.19}, "sites": [["Ti", "4c", 0.0344, 0.25, 0.1691], ["Fe", "4c", 0.1356, 0.25, 0.5634], ["P", "4c", 0.2604, 0.25, 0.8688]], "relaxed_in": "r²SCAN", "starting_structure": "a calculated one from the Materials Project"}, "values": {"plasma_frequency_eV": 2.2, "rms_fermi_velocity_1e5_m_per_s": 2.02, "resistivity_times_mean_free_path_1e-16_ohm_m2": 22.6, "lowest_plasma_frequency_eV": 1.91, "highest_plasma_frequency_eV": 2.4, "resistivity_times_mean_free_path_along_best_axis_1e-16_ohm_m2": 19.1, "resistivity_times_mean_free_path_along_worst_axis_1e-16_ohm_m2": 28.7}, "ground_state": {"method": "r²SCAN", "program": "dft", "energy_above_hull_meV_per_atom": 16, "magnetic_order": "antiferromagnetic"}, "notes_on_the_results": {"notes": ["The plasma frequency is 2.40 eV along a, 2.24 along b and 1.91 along c, with a root mean square of 2.20.", "The resistivity times λ is 19.1 × 10⁻¹⁶ Ω m² along a, 22.1 along b and 28.7 along c, with a harmonic mean of 22.6.", "The remaining notes are on the crystal's structure and ground state.", "The crystal lies 16 meV per atom above another structure of this formula, one from the Materials Project in space group P-62m."]}, "run_times": {"this_property": ["r²SCAN single point with band energies, 11 runs (12 atoms, 588 k-points, spin-polarised): from 28 s (bands at 140 k-points) to 48 s (bands at 686 k-points) on 16 vCPUs (AMD EPYC), summing to 6.8 min.", "BoltzTraP2, band interpolation and Boltzmann transport, 4 runs (12 atoms, 14 bands): from 6 s (140 irreducible k-points) to 51 s (2,744 irreducible k-points) on 4 vCPUs (AMD EPYC), summing to 74 s.", "Together these used 1.9 vCPU-hours."]}}